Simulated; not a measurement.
{"step": "CHC(C)NH2* → CC(C)NH2* + H*", "face": "Co(0001)", "about": "Part of a network of reactions for the thermal atomic layer deposition of Co on itself. The slab was cut from the crystal at rev-vdW-DF2's lattice (a = 2.478, c = 4.003 Å), and is 6.0 Å thick, with its lowest 50% of atoms held. It's a magnet in rev-vdW-DF2, with up to 1.7 μB on an atom, and the learned potentials that proposed its structures take no spin. In rev-vdW-DF2's tests of this slab with Cl, CO and an adatom, a finer k-mesh than the energies' moved an energy of adsorption by up to 0.02 eV (1.2%), a wider cell (where the site was the same) by 0.01 eV (0.7%), and more held layers by 0.02 eV (0.9%), where the percentages are of those energies' mean size. r²SCAN+rVV10 makes the clean slab a stronger magnet than rev-vdW-DF2 does (1.80 μB an atom against 1.67), and can stand apart on it: counted from CH₄ and H₂, it puts a C atom 0.67 eV higher, against at most 0.13 on the pure metals without spin.", "method": "Plane-wave PAW DFT in our DFT code. rev-vdW-DF2 made the structures and vibrations, from starts that learned potentials proposed, and r²SCAN+rVV10, optB88-vdW and RPBE are single points on those structures. optB88-vdW is close kin to rev-vdW-DF2, so their agreement shows little, and RPBE has no dispersion, so it binds large fragments too weakly. A star marks what is adsorbed. Each fragment is alone in its cell on a clean face, where a film that grows is crowded and rough. Energies are electronic, with no zero-point energy unless they say so. The slab is Co64, with its lowest 32 atoms held, in a cell of 0.85 nm² by 22.5 Å, with a dipole correction. Its k-mesh is 2×2 shifted for structures and 3×3 shifted for energies, which are extrapolated from a Gaussian smearing of 0.2 eV. Each energy had a search for lower electronic states. rev-vdW-DF2's also tested for a magnet, and the other methods have spin only where it found one. Wavenumbers are with the slab held still, so by the reduced mass the stretch of a bond to one of its atoms is too low, by up to about half where that atom is much the lighter. Reactants and products are each at their lowest found, and apart, from runs that aren't among those timed here. Atoms count as bonded within 1.22 times the sum of their covalent radii plus 0.1 Å, and hollows of different stacking aren't told apart.", "search": "The learned potential PET-MAD began 18 scans and 40 guesses with the bonds half made, and refined the lowest, which it also tried at 24 other places. Another learned potential climbed from 32 copies of the lowest tops. DFT tried 2 of the lowest paths, and a lower one may exist. Moves between sites and conformers are taken to be faster than the step. One calculator jumped between all these structures, which is the likely cause of any warning on its trajectory's energy.", "known_errors": ["Against 15 barriers of small molecules on Ru, Rh, Ir and NiAl, derived from measurements (three are those of functionals that match molecular beams, one of them RPBE), the mean absolute error was 0.41 eV (46% of the mean size) in rev-vdW-DF2, 0.50 (55%) in r²SCAN+rVV10, 0.35 (39%) in optB88-vdW and 0.16 (18%) in RPBE. On average rev-vdW-DF2 put the 7 from the gas 0.56 eV (77%) too low, the 5 splittings on the surface 0.29 eV (31%) too low and the 3 recombinations 0.28 eV (22%) too high. In rev-vdW-DF2, 29 differences between them of over 0.2 eV (0.87 on average) were 58% off, and 86% had the right sign. So rev-vdW-DF2 missed our pass mark (0.2 eV and 25%, with differences under 50% off and 85% right in sign). RPBE met it. Trends between faces are barely tested. No measured case had a halogen, a precursor or a large ligand, or was on Mo or a silicide.", "A random 162 steps were searched again on PET-MAD alone, about three times as hard and from another seed. In rev-vdW-DF2 its top was over 0.1 eV lower (about 14% of a typical barrier) in 24, and that much higher in 11. Only 10 of the lower ones were converged saddles that lead to the products, and those were at most 0.5 eV lower.", "As a test of the program alone, VASP made r²SCAN+rVV10 single points on the same structures for 1099 steps of smaller fragments without spin. Its barriers differed from our DFT code's by a mean 0.004 eV (0.6% of their mean size), and by at most 0.03."], "outcome": "The top is a saddle that was converged on DFT's forces, with a negative curvature along its mode. DFT relaxations from its two sides gave the structures before and after it. Those could stop at 0.05 eV/Å, so either may be a shelf and no true minimum.", "top_above_the_reactants_eV": {"rev-vdW-DF2": 0.64, "r²SCAN+rVV10": 0.88, "optB88-vdW": 0.7, "RPBE": 0.74, "range": "0.24 eV, 32% of their mean size (0.24 eV without RPBE)"}, "reaction_energy_eV": {"rev-vdW-DF2": 0.08, "r²SCAN+rVV10": 0.14, "optB88-vdW": 0.13, "RPBE": 0.16, "range": "0.08 eV, 63% of their mean size (0.06 eV without RPBE)", "signs": "agree"}, "rates": {"about": "By transition-state theory, at kT/h over the highest in free energy of the top and the two sides, with no tunnelling, diffusion or count of equivalent paths. Where two fragments meet, a constant is per site, and is to be multiplied by both coverages. The adsorbate's atoms vibrate harmonically on a rigid slab, with imaginary modes and those under 50 cm⁻¹ raised to that, which understates the entropy of what is loosely bound.", "°C": [200, 300, 400], "forward": {"rev-vdW-DF2_zero_point_change_to_the_top_eV": -0.14, "rev-vdW-DF2_prefactor_over_the_top_at_300_°C_per_s": "9.1e+12", "log10_rate_constant_per_s": {"rev-vdW-DF2": [7.6, 8.6, 9.3], "r²SCAN+rVV10": [5.0, 6.4, 7.4], "optB88-vdW": [6.9, 8.0, 8.8], "RPBE": [6.4, 7.6, 8.5], "range": [2.6, 2.2, 1.9], "range_without_RPBE": [2.6, 2.2, 1.9]}}, "backward": {"rev-vdW-DF2_zero_point_change_to_the_top_eV": -0.04, "rev-vdW-DF2_prefactor_over_the_top_at_300_°C_per_s": "1.6e+13", "log10_rate_constant_per_s": {"rev-vdW-DF2": [7.6, 8.7, 9.4], "r²SCAN+rVV10": [5.7, 7.1, 8.0], "optB88-vdW": [7.5, 8.6, 9.3], "RPBE": [7.3, 8.4, 9.2], "range": [1.9, 1.6, 1.4], "range_without_RPBE": [1.9, 1.6, 1.4]}}}, "in_rev-vdW-DF2": {"apart": {"CHC(C)NH2*": "C to 3 Co (×2); C to 1 Co", "CC(C)NH2*": "C to 3 Co (×2); C to 1 Co", "H*": "H to 3 Co"}, "along_the_path": {"before": {"eV_against_the_top_on_the_structures_mesh": -0.65, "parting_C3–H4_Å": 1.11, "bonded": "C to 3 Co (×2); C to 1 Co"}, "top": {"eV_against_the_top_on_the_structures_mesh": 0.0, "parting_C3–H4_Å": 1.7, "bonded": "C to 3 Co (×2); C to 1 Co; H to 1 Co"}, "after": {"eV_against_the_top_on_the_structures_mesh": -0.58, "parting_C3–H4_Å": 2.99, "bonded": "C to 3 Co (×2); C to 1 Co; H to 3 Co"}}, "at_the_top": {"bonds_to_the_slab_Å": {"C1–Co(s)": [1.87, 1.89, 1.93], "C2–Co(s)": [2.17], "C3–Co(s)": [1.85, 1.88, 1.93], "H4–Co(s)": [1.52]}, "own_bonds_Å": {"C1–C2": 1.45, "C2–C3": 1.44, "C2–N5": 1.36, "N5–H6": 1.02, "N5–H7": 1.02}, "bader_charge_e": -0.91, "bader_charges_e": {"C1": -0.53, "C2": 0.46, "C3": -0.46, "H4": -0.09, "N5": -1.1, "H6": 0.4, "H7": 0.41}, "work_function_eV": {"clean": 5.21, "with_it": 4.3}, "d_band_centre_of_the_bonded_atoms_when_clean_eV": -1.39, "moment_of_the_cell_μB": {"clean": 106.89, "with_it": 103.34}, "largest_move_of_a_slab_atom_Å": 0.17, "wavenumbers_cm-1": "756i 86 184 303 322 343 401 413 439 475 578 608 640 967 1017 1259 1411 1577 1799 3446 3564", "structure_Å": "C1 0.00 0.00 1.23; C2 0.31 1.17 2.03; C3 1.14 2.02 1.22; H4 1.03 3.66 1.67; N5 -0.25 1.48 3.22; H6 -0.22 2.44 3.54; H7 -1.04 0.92 3.54; Co(s) -1.33 -0.79 0.13; Co(s) 1.20 -0.81 0.05; Co(s) -0.15 1.41 -0.08; Co(s) 2.44 1.35 0.04; Co(s) 1.16 3.54 0.16"}}, "run_times": ["a search for a fragment's poses with the learned potential PET-MAD (71 atoms): 541 s on 16 vCPUs (Intel Xeon).", "a search for a step's saddles with the learned potential PET-MAD (71 atoms): 717 s on 16 vCPUs (AMD EPYC).", "rev-vdW-DF2 search for a saddle and its ends in our DFT code, with the learned potential PET-MAD choosing the steps (71 atoms): 1,081 s on 16 vCPUs (AMD EPYC).", "rev-vdW-DF2 relaxation of a slab in our DFT code (64 atoms): 82 s on 16 vCPUs (Intel Xeon).", "rev-vdW-DF2 single point on a slab in our DFT code, with a search for lower electronic states, 3 runs (64 to 71 atoms): 138 to 294 s each on 16 vCPUs (Intel Xeon).", "r²SCAN+rVV10 single point on a slab in our DFT code, with a search for lower electronic states, 2 runs (64 to 71 atoms): 241 to 824 s each on 16 vCPUs (AMD EPYC, Intel Xeon).", "optB88-vdW single point on a slab in our DFT code, with a search for lower electronic states, 2 runs (64 to 71 atoms): 199 to 277 s each on 16 vCPUs (AMD EPYC, Intel Xeon).", "RPBE single point on a slab in our DFT code, with a search for lower electronic states, 2 runs (64 to 71 atoms): 124 to 125 s each on 16 vCPUs (AMD EPYC).", "searches for saddles and their ends with a learned potential, and not DFT (71 atoms): 6 s on one shared H100.", "rev-vdW-DF2 force constants of an adsorbate by finite differences in our DFT code, 2 runs (71 atoms): 386 to 548 s each on 16 vCPUs (AMD EPYC)."]}